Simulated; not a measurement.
{"formula": "Y2CuSi", "space_group": "P2_1/m", "property": "electric field gradients and quadrupole couplings", "method": {"name": "r²SCAN", "program": "dft", "known_error": "In our tests on 74 crystals, none a known magnet or with a U, 83 quadrupole couplings lay typically 10% from the measured ones, but small ones can be far off, and in four salts with nearly degenerate d orbitals Fe's Mössbauer splittings were mostly 1.6 to 3 times too large."}, "notes": ["The gradients are for atoms at rest. Vzz is the tensor's principal value of largest size. A coupling is the size of eQVzz/h, for the isotope's tabulated quadrupole moment Q (Stone, IAEA, INDC(NDS)-0833, 2021). A site's number counts its element's sites in the structure's order.", "The gradients are those of the magnetic state, whose order, uneven filling of the orbitals or slight distortion can give a site a gradient or an asymmetry that the structure's symmetry forbids. Where it makes a site's atoms differ, the largest is given. An NQR line leaves out the hyperfine field of that order, which would split it.", "The remaining notes are on the crystal's structure and ground state.", "r²SCAN can give a metal moments that are too large, or that the real one lacks, and can choose the wrong order."], "caution": "Some of these results are doubtful; see the notes after them.", "structure": {"cell": {"a": 5.871, "b": 4.09, "c": 7.79, "beta": 109.54}, "sites": [["Y", "2e", 0.2041, 0.25, 0.4143], ["Y", "2e", 0.2172, 0.25, 0.9396], ["Cu", "2e", 0.6133, 0.25, 0.7754], ["Si", "2e", 0.6448, 0.25, 0.2894]], "relaxed_in": "r²SCAN", "starting_structure": "a calculated one from the Alexandria database"}, "values": {"sites": {"Y1": {"Vzz_1e21_V_per_m2": 1.31, "asymmetry": 0.76}, "Y2": {"Vzz_1e21_V_per_m2": 1.07, "asymmetry": 0.62}, "Cu": {"Vzz_1e21_V_per_m2": 8.55, "asymmetry": 0.08, "Vzz_axis": "along c", "isotope": "63Cu", "quadrupole_coupling_size_MHz": 45.5, "highest_NQR_line_MHz": 22.8}, "Si": {"Vzz_1e21_V_per_m2": -0.25, "asymmetry": 0.67}}}, "ground_state": {"method": "r²SCAN", "program": "dft", "energy_above_hull_meV_per_atom": 17, "magnetic_order": "ferromagnetic", "kind_of_order_is_decided_in_this_method": false}, "notes_on_the_results": {"notes": ["By Löwdin's projections, Cu's d orbitals hold 9.68 electrons, and dxy + dx²−y² − (dxz + dyz)/2 − dz² is −0.02, with z along the axis of Vzz. These counts move charge from anions to cations, so they compare only between sites with like neighbours, and to about 0.03 electron. A positive imbalance makes Vzz more positive, but uneven p orbitals, which aren't counted, often outweigh it.", "At Y1, Y2 and Si, a coarser mesh of k-points may change the gradient by up to a quarter, or by 0.04 × 10²¹ V/m² where it is small."]}, "run_times": {"this_property": ["r²SCAN single point with electric field gradients, 2 runs (8 atoms, spin-polarised): 68 s (1,056 k-points) and 91 s (2,160 k-points) on 16 vCPUs (AMD EPYC).", "r²SCAN single point (8 atoms, 490 k-points, spin-polarised): 28 s on 16 vCPUs (AMD EPYC).", "Together these used 50 vCPU-minutes."]}}